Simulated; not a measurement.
{"formula": "C19H14N2O3", "space_group": "P-1", "property": "effective masses", "method": {"name": "r²SCAN+rVV10 without spin–orbit coupling or phonons, as the bare bands' conductivity masses, averaged over each edge's carriers at 300 K", "program": "The DFT code and BoltzTraP2 26.3.1"}, "notes": ["A carrier's mass is the harmonic mean over directions.", "The distance to the next band is the least at one k-point, among the states within 0.1 eV of the edge.", "A density-of-states mass gives the effective density of states at 300 K, and can lie under the conductivity mass where a band isn't parabolic.", "Values are capped at 50 mₑ. A heavier mass is only rough, and the interpolation's noise can make it far too light.", "Coordinates of k are in the reciprocal axes of the conventional cell.", "The remaining notes are on the crystal's structure and ground state.", "In a crystal of molecules, the gap in r²SCAN+rVV10 was typically 35 to 45% narrower than by G₀W₀ in our tests."], "values": {"electron_mass_mₑ": 12, "electron_masses_by_direction_mₑ": {"at 28° from the normal to the bc plane": 7.9, "at 12° from [1−10]": 13, "at 14° from the normal to the ab plane": 18}, "electron_density_of_states_mass_mₑ": 8.5, "effective_density_of_conduction_states_at_300_K_per_cm3": 6.2e+20, "conduction_bottom_at": "zone-boundary point k = (−0.5, 0.5, 0.5)", "distance_to_the_next_conduction_band_eV": 0.02, "hole_mass_mₑ": 13, "hole_masses_by_direction_mₑ": {"at 2° from [110]": 7.0, "at 21° from a": 13, "at 2° from the normal to the ab plane": "over 50"}, "hole_density_of_states_mass_mₑ": 9.1, "effective_density_of_valence_states_at_300_K_per_cm3": 6.9e+20, "valence_top_at": "zone-boundary point k = (−0.5, 0.5, 0.5)", "distance_to_the_next_valence_band_eV": 0.0}, "structure": {"cell": {"a": 5.555, "b": 11.186, "c": 11.637, "alpha": 100.14, "beta": 96.72, "gamma": 95.17}, "sites": [["C", "2i", -0.0106, 0.2006, 0.41], ["C", "2i", 0.0644, 0.8008, 0.7101], ["C", "2i", 0.0688, 0.3939, 0.851], ["C", "2i", 0.0757, 0.1406, 0.2107], ["C", "2i", 0.1854, 0.1427, 0.4483], ["C", "2i", 0.2148, 0.4632, 0.7782], ["C", "2i", 0.2698, 0.0817, 0.2511], ["C", "2i", 0.2615, 0.5231, 0.6036], ["C", "2i", 0.297, 0.7544, 0.0502], ["C", "2i", 0.294, 0.1289, 0.7969], ["C", "2i", 0.3196, 0.7395, 0.1681], ["C", "2i", 0.3266, 0.0829, 0.3709], ["C", "2i", 0.3196, 0.1155, 0.9133], ["C", "2i", 0.4174, 0.4155, 0.2356], ["C", "2i", 0.4413, 0.5232, 0.8309], ["C", "2i", 0.4346, 0.2129, 0.6301], ["C", "2i", 0.4754, 0.8254, 0.0109], ["C", "2i", 0.4909, 0.5855, 0.6486], ["C", "2i", 0.4704, 0.2007, 0.7543], ["H", "2i", 0.0343, 0.1416, 0.1176], ["H", "2i", 0.117, 0.7538, 0.5268], ["H", "2i", 0.1397, 0.7075, -0.009], ["H", "2i", 0.1823, 0.6579, 0.2951], ["H", "2i", 0.2157, 0.7546, 0.7409], ["H", "2i", 0.1353, 0.084, 0.737], ["H", "2i", 0.187, 0.523, 0.513], ["H", "2i", 0.1807, 0.0598, 0.9444], ["H", "2i", 0.2389, 0.3697, 0.1968], ["H", "2i", 0.3783, 0.0344, 0.1899], ["H", "2i", 0.4087, 0.3662, 0.4067], ["H", "2i", 0.4808, 0.0399, 0.4039], ["H", "2i", 0.4545, 0.8339, 0.919], ["H", "2i", 0.5075, 0.5209, 0.9213], ["O", "2i", 0.1441, 0.3942, 0.9541], ["O", "2i", 0.2334, 0.1412, 0.5685], ["O", "2i", 0.4355, 0.7222, 0.4166], ["N", "2i", 0.1245, 0.4622, 0.6659], ["N", "2i", 0.1451, 0.6681, 0.2095]], "relaxed_in": "r²SCAN+rVV10", "starting_structure": "a measured one from the Crystallography Open Database"}, "ground_state": {"method": "r²SCAN+rVV10", "program": "dft", "energy_above_hull_meV_per_atom": 209, "magnetic_order": "none"}, "notes_on_the_results": {"notes": ["Holes, whose edge lies at the zone-boundary point k = (−0.5, 0.5, 0.5): 7.01 mₑ at 2° from [110], 13.3 at 21° from a and 73 at 2° from the normal to the ab plane, with a harmonic mean of 13.0. Their density-of-states mass, with all bands and valleys, is 9.10 mₑ. At the edge's own wavevector, the next band lies 0.16 eV lower. Among the states within 0.1 eV of the edge, that vertical distance falls to zero.", "The remaining notes are on the crystal's structure and ground state.", "Its volume ends 7% smaller than in the measured structure from which it began. The calculation leaves out thermal and zero-point expansion."], "on_the_method": {"known_error": "We have no test on crystals of molecules or on bands as narrow as its electrons' and holes', whose masses depend strongly on the functional, and whose real carriers often hop as small polarons."}}, "run_times": {"this_property": ["r²SCAN+rVV10 single point with band energies, 6 runs (76 atoms, 16 k-points): from 15 s (bands at 1 k-point) to 2.9 min (bands at 320 k-points) on 16 vCPUs, summing to 7.1 min.", "BoltzTraP2, band interpolation and Boltzmann transport (76 atoms, 7 bands, 303 irreducible k-points): 4 s on 4 vCPUs (Intel Xeon).", "Together these used 1.9 vCPU-hours."]}}